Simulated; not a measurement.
{"formula": "FeC4O4·2H2O", "space_group": "R-3", "property": "magnetic ordering temperature, exchange couplings and magnons", "method": {"name": "r²SCAN+U+rVV10 (U = 2.5 eV on Fe) fit to collinear orders' energies, with a classical Monte Carlo", "program": "The DFT code and UppASD 6.0.2", "known_error": "On oxides and fluorides with a U it was mostly too low, and came within a quarter of the measured ordering temperature for 7 of 9 in our first test but only 1 of 11 in a second, where it gave 0.1 to 2 times the measured one, and it was far too high for a ferromagnetic iodide."}, "notes": ["These values belong to the calculated collinear order, which may well not be the real one, and another order would have others.", "The couplings are from the energies of collinear orders, with the relaxed crystal held. 11 runs were made, in cells of up to 90 atoms. The k-meshes have 8 to 27 points.", "The model leaves out anisotropy, which can hold a collinear order against a small gain.", "The Curie–Weiss temperature is much rougher than an ordering temperature, and can have the wrong sign where couplings compete.", "A coupling's neighbours are the number of such pairs that an atom of its first site has, on average.", "With the same couplings, quantum spins S would have mean-field and Curie–Weiss temperatures (S + 1)/S times as large as these classical ones.", "With a U the couplings and magnons may still be too strong. Classical spins order too low, which can hide that in the temperature.", "The remaining notes are on the crystal's structure and ground state.", "In our tests on oxides, the gap in r²SCAN with a U missed measured ones by 0.5 eV on average, and was about as often too wide as too narrow.", "r²SCAN+U+rVV10 can choose the wrong magnetic order, or give one to a crystal that really has none."], "caution": "Some of these results are doubtful; see the notes after them.", "values": {"curie_temperature_K": null, "mean_field_temperature_K": null, "curie_weiss_temperature_K": -4.0, "model_keeps_the_order": false, "magnon_bandwidth_meV": null, "mean_spins_with_what_they_induce_μB": {"Fe": 4.0}, "chief_couplings": [{"pair": "Fe–Fe", "distance_Å": 5.75, "neighbours": 4, "spins": "67% opposed", "J_meV": -0.09}, {"pair": "Fe–Fe", "distance_Å": 5.8, "neighbours": 4, "spins": "67% opposed", "J_meV": -0.1}, {"pair": "Fe–Fe", "distance_Å": 8.17, "neighbours": 2, "spins": "parallel", "J_meV": -0.12}, {"pair": "Fe–Fe", "distance_Å": 8.17, "neighbours": 4, "spins": "parallel", "J_meV": -0.01}]}, "structure": {"cell": {"a": 11.507, "c": 14.278}, "sites": [["Fe", "9d", 0.5, 0, 0.5], ["H", "18f", 0.0239, 0.2267, 0.039], ["H", "18f", 0.0626, 0.1718, 0.1297], ["C", "18f", 0.0296, 0.4324, 0.9791], ["C", "18f", 0.0571, 0.5647, 0.9468], ["O", "18f", 0.0125, 0.8336, 0.9067], ["O", "18f", 0.0168, 0.6184, 0.3785], ["O", "18f", 0.0251, 0.8187, 0.2156]], "relaxed_in": "r²SCAN+U+rVV10 (U = 2.5 eV on Fe)", "starting_structure": "a measured one from the Crystallography Open Database"}, "ground_state": {"method": "r²SCAN+U+rVV10", "program": "dft", "energy_above_hull_meV_per_atom": 213, "magnetic_order": "ferrimagnetic", "kind_of_order_is_decided_in_this_method": false}, "notes_on_the_results": {"notes": ["They are fitted to E = −Σ J e·e over pairs of unit vectors, so a positive J favours parallel spins. There are 5 couplings, out to 8.2 Å, which take in those of longer bonds. The fit misses the energies by 0.00 meV per spin, where those energies span 0.66 meV per spin. One of the orders lies 0.15 meV per spin below the calculated order.", "All of one atom's couplings add up to: Fe −0.01 meV. In such a sum each counts as positive where it favours this order. In the model, parallel spins lie 0.51 meV per spin above this order, with the structure held.", "Cooled in UppASD, the model ends in a spiral or canted state, 0.22 meV per spin below this order. In that state the Fe–Fe pairs at 5.75 Å that are parallel in this order have a mean cosine of −0.44, and the Fe–Fe pairs at 5.80 Å that are parallel in this order have a mean cosine of −0.44.", "In a classical Monte Carlo (UppASD) the cooled state orders at 0.69 K, against 1.7 K in mean field. Since that state isn't the collinear order that was calculated, neither of its temperatures is given as a value. In a ferrimagnet the Curie–Weiss temperature describes only the susceptibility far above the transition, and says little about the transition itself.", "The remaining notes are on the crystal's structure and ground state.", "The magnetic order is undecided, since the lowest states are too close to rank with confidence.", "The gap depends on the order: in r²SCAN+U+rVV10 and on the same k-points, another state, with opposed spins and no net moment, has a gap that is 0.18 eV wider."]}, "run_times": {"this_property": ["r²SCAN+U+rVV10 single point, 11 runs (spin-polarised): from 16 s (45 atoms, 3×3×3 k-mesh) to 59 s (90 atoms, 8 k-points) on 16 vCPUs (AMD EPYC), summing to 6.6 min.", "UppASD, classical Heisenberg Monte Carlo temperature scan with the model's ground state (3 spins and 21 couplings per cell, supercells of some thousands of spins): 27 s on 16 vCPUs (AMD EPYC).", "Together these used 1.9 vCPU-hours."]}}